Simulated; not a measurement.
{"formula": "MgV4O8", "space_group": "C2", "property": "effective masses", "method": {"name": "r²SCAN+U without spin–orbit coupling or phonons, as the bare bands' conductivity masses, averaged over each edge's carriers at 300 K", "program": "The DFT code and BoltzTraP2 26.3.1"}, "notes": ["A carrier's mass is the harmonic mean over directions.", "The distance to the next band is the least at one k-point, among the states within 0.1 eV of the edge.", "The moments are held in their order, which a real crystal may have lost at 300 K. Another order, even of nearly the same energy, can halve or double a heavy mass.", "These masses can depend strongly on the U, and with the same U two codes differed by a quarter in one of our tests. Real carriers in such a crystal may hop as small polarons, which are left out.", "The remaining notes are on the crystal's structure and ground state.", "The crystal's structure is within 0.1 Å of space group Imm2.", "In our tests on oxides, the gap in r²SCAN with a U missed measured ones by 0.5 eV on average, and was about as often too wide as too narrow.", "r²SCAN+U can choose the wrong magnetic order, or give one to a crystal that really has none."], "caution": "Some of these results are doubtful; see the notes after them.", "values": {"electron_mass_mₑ": 5.2, "electron_masses_by_direction_mₑ": {"along b": 3.2, "at 4° from a": 4.1, "at 4° from the normal to the ab plane": 47}, "electron_density_of_states_mass_mₑ": 5.7, "effective_density_of_conduction_states_at_300_K_per_cm3": 3.4e+20, "distance_to_the_next_conduction_band_of_its_spin_eV": 0.02, "hole_mass_mₑ": 27, "hole_masses_by_direction_mₑ": {"at 18° from the normal to the ab plane": 20, "along b": 25, "at 18° from a": 46}, "hole_density_of_states_mass_mₑ": 20, "effective_density_of_valence_states_at_300_K_per_cm3": 2.2e+21, "distance_to_the_next_valence_band_of_its_spin_eV": 0.31}, "structure": {"cell": {"a": 8.502, "b": 7.995, "c": 5.974, "beta": 134.23}, "sites": [["Mg", "2a", 0, 0, 0], ["V", "4c", 0.0001, 0.3904, 0.7513], ["V", "4c", 0.2424, 0.1174, 0.7447], ["O", "4c", 0.0023, 0.1365, 0.7278], ["O", "4c", 0.0034, 0.6107, 0.2258], ["O", "4c", 0.2076, 0.3811, 0.2069], ["O", "4c", 0.222, 0.369, 0.7202]], "relaxed_in": "r²SCAN+U (U = 1 eV on V)", "starting_structure": "a calculated one from the Materials Project"}, "ground_state": {"method": "r²SCAN+U", "program": "dft", "energy_above_hull_meV_per_atom": 83, "magnetic_order": "antiferromagnetic"}, "notes_on_the_results": {"notes": ["The gap of these bands, 0.74 eV, is well under HSE06's, 1.95, but HSE06 can overstate the gaps of such compounds, so either may be the nearer.", "The magnetic cell is twice as large as the crystal's primitive cell. That folds the bands, so the next band can be the same one, brought from another wavevector.", "The remaining notes are on the crystal's structure and ground state.", "The crystal's relaxation began in space group P1 with 13 atoms in the primitive cell, and ended within 0.03 Å of the higher symmetry of space group C2.", "Another structure of this formula, one from the Materials Project in space group C2/m, lies 16 meV per atom below the crystal."], "on_the_method": {"known_error": "We have no test on magnets or on bands as narrow as its electrons' and holes', whose masses depend strongly on the functional and the U, and whose real carriers often hop as small polarons."}}, "run_times": {"this_property": ["r²SCAN+U single point with band energies, 5 runs (26 atoms, 168 k-points, spin-polarised): from 37 s (bands at 1 k-point) to 3.1 min (bands at 302 k-points) on 16 vCPUs (AMD EPYC), summing to 9.9 min.", "BoltzTraP2, band interpolation and Boltzmann transport (26 atoms, 16 bands, 360 irreducible k-points): 6 s on 4 vCPUs (Intel Xeon).", "Together these used 2.7 vCPU-hours."]}}